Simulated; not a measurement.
{"formula": "CaGaN", "space_group": "P4/nmm", "property": "dilute substitutional solute", "of": {"solute": "Nb"}, "method": {"name": "r²SCAN supercell, relaxed in a fixed cell and corrected for its strain", "program": "dft", "known_error": "In pure non-magnetic metals, plain r²SCAN missed 22 measured heats of solution by 0.13 eV on average and up to 0.5, 32 changes of volume by 0.6 Å³ and up to 3.8, with transition metals' the worst, and 18 bindings with a vacancy by 0.07 eV and up to 0.2, and all three heats at saturation were 0.3 to 0.7 eV too high; no compound was checked."}, "notes": ["One atom of Nb took the place of one of Ca or Ga or N in a supercell of 48 atoms that repeats every 10.1 Å, and the atoms were relaxed in the fixed cell. Each of three unlike sites was calculated."], "caution": "Some of these results are doubtful; see the notes after them.", "values": {"replaces": "Ca", "heat_of_solution_from_its_element_eV": -1.83, "chemical_potential_of_the_replaced_atom_for_that_heat_from_its_element_eV": -1.28, "heat_of_solution_at_saturation_eV": 0.99, "change_of_volume_Å3_per_solute_atom": -14.8}, "structure": {"origin_choice": 2, "cell": {"a": 3.562, "c": 7.503}, "sites": [["Ca", "2c", 0.25, 0.25, 0.1488], ["Ga", "2c", 0.25, 0.25, 0.5822], ["N", "2c", 0.25, 0.25, 0.8276]], "relaxed_in": "r²SCAN", "starting_structure": "a measured one from the Crystallography Open Database"}, "ground_state": {"method": "r²SCAN", "program": "dft", "energy_above_hull_meV_per_atom": 0, "magnetic_order": "none"}, "notes_on_the_results": {"notes": ["Its heat of solution on Ca is −1.83 eV, counted from bcc Nb (space group Im-3m), so dissolving it gives off heat. That is for the growth of the host that favours the solute most, with a chemical potential, counted from the element at 0 K, of −1.28 eV for Ca, in equilibrium with solid GaN from the Materials Project. The heat would be −0.04 eV on Ga and 3.50 eV on N, in the growth that favours each. So those differences needn't be site preferences. The Nb prefers the site of Ca to that of Ga by 2.03 eV where the host is grown poorest in Ca, the site of Ca to that of Ga by 1.32 eV where it is poorest in Ga, and the site of Ca to that of Ga by 1.39 eV where it is poorest in N. At saturation the heat on Ca is 0.99 eV, with chemical potentials, counted from the elements at 0 K, of −2.81 eV for Nb and −1.28 eV for Ca, in equilibrium with solid CaGa₂ from the Materials Project, solid GaN from the Materials Project and solid Ca₂NbN₃ from our own calculations. That heat depends on how stable solid Ca₂NbN₃ really is, for which only a predicted structure was used. The higher the heat at saturation, the less dissolves.", "With the Nb on Ca, relaxing moves the nearest atoms: 5 N by 0.26 to 0.37 Å inwards. The Nb ends 0.23 Å off the site, and as nearest neighbours has 5 N at 1.92 to 2.18 Å. By the cell's stress and the host's bulk modulus, each atom of Nb would shrink the crystal by 14.8 Å³, or 94% of a mean atom's volume. For the fixed cell's strain, 0.06 eV has been taken off its energy there. For a large misfit, larger cells changed the heats by up to 0.2 eV in our three tests, and may change them by more. The Nb has next to no moment.", "On Ga the Nb would change the volume by +0.3 Å³, has a moment of 0.11 μB, and has 1 N at 1.77 Å. On N it would change the volume by +20.3 Å³, ends 2.12 Å off the site, has next to no moment, and has 3 N at 1.93 Å.", "No site between the atoms was calculated. Each cell was relaxed again after the Nb had been pushed 0.3 Å off its place, so that no symmetry could hold it. That lowered the cell's energy by 3.67 eV for the lone Nb on N, and the results above are for that form. A lower form may still have been missed. Zero-point motion and the entropy of vibrations are left out."]}, "run_times": {"this_property": ["Choice of a supercell: 4 s on 16 vCPUs (AMD EPYC).", "r²SCAN single point, 3 runs (6 atoms, 1,600 k-points): 12 to 13 s each on 4 vCPUs (AMD EPYC), summing to 37 s.", "r²SCAN single point, 8 runs (48 atoms): from 28 s (3×3×3 k-mesh, spin-polarised) to 3.2 min (200 k-points) on 16 vCPUs (AMD EPYC), summing to 12 min.", "r²SCAN relaxation in a fixed cell, 13 runs (48 atoms, 3×3×3 k-mesh): from 17 s (4 steps) to 5.1 min (spin-polarised, 15 steps) on 16 vCPUs (AMD EPYC), summing to 19 min.", "Together these used 8.4 vCPU-hours.", "Its runs, timed or not, include those on the perfect crystal, but not any shared ones behind its elements' energies and its competing phases."]}}